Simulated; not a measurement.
{"series": "Rh(CH2CHCHCH2)(Cp)* → Rh(cyclo[CCHCHCHCH])(CH2CHCHCH2)* + H* (Cp is cyclopentadienyl, C5H5) on Rh(211)", "what_changes": "the layer that covers the face", "about": "These values are gathered from the members' own records, and the series may have further members that aren't given here. A pair of members is compared in the methods that have both. The methods disagree on it if two put it in opposite orders, each by more than any stated margin, and it's otherwise too close to tell if one is within that margin. Signs are counted likewise. A percentage is null where the mean size is within the margin. Agreement between methods doesn't show that they're right.", "quantities": [{"quantity": "the top above the free molecule, in eV", "methods_and_checks": ["Plane-wave PAW DFT. rev-vdW-DF2 made the structures and vibrations, from starts that learned potentials proposed, and r²SCAN+rVV10, optB88-vdW and RPBE are single points on those structures. optB88-vdW is close kin to rev-vdW-DF2, so their agreement shows little. RPBE has no dispersion, so it binds large fragments too weakly, to the slab and to each other. A star marks what is adsorbed. Energies are electronic, with no zero-point energy unless they say so. PET-MAD ran with D3 dispersion. A covered cell keeps its whole layer, and no barrier to getting through that is counted. Against 15 barriers of small molecules on Ru, Rh, Ir and NiAl, derived from measurements (three are those of functionals that match molecular beams, one of them RPBE), the mean absolute error was 0.41 eV (46% of the mean size) in rev-vdW-DF2, 0.50 (55%) in r²SCAN+rVV10, 0.35 (39%) in optB88-vdW and 0.16 (18%) in RPBE. On average rev-vdW-DF2 put the 7 from the gas 0.56 eV (77%) too low, the 5 splittings on the surface 0.29 eV (31%) too low and the 3 recombinations 0.28 eV (22%) too high. In rev-vdW-DF2, 29 differences between them of over 0.2 eV (0.87 on average) were 58% off, and 86% had the right sign. So rev-vdW-DF2 missed our pass mark (0.2 eV and 25%, with differences under 50% off and 85% right in sign). RPBE met it. Trends between faces are barely tested. No measured case had a halogen, a precursor or a large ligand, or was on Mo or a silicide. That check is of clean faces. Among spectators only two values were checked, water's binding among O on Ru and CO's barrier to burning among O on Rh (with 0.44 of a layer, against the measured 0.5), and the mean absolute error was 0.18 eV (20% of the mean size) in rev-vdW-DF2, 0.33 (37%) in r²SCAN+rVV10, 0.18 (21%) in optB88-vdW and 0.27 (30%) in RPBE. These are too few for a pass."], "members": [{"member": "none", "rev-vdW-DF2": -3.33, "r²SCAN+rVV10": -3.88, "optB88-vdW": -3.18, "RPBE": -0.66}, {"member": "(Cp)*, 3 in the cell, or 1.7 a nm² (Cp is cyclopentadienyl, C5H5)", "note": "Its own record lists doubts. ", "rev-vdW-DF2": -2.28, "r²SCAN+rVV10": -2.87, "optB88-vdW": -2.11, "RPBE": 1.08}, {"member": "CO*, 13 in the cell, or 7.3 a nm²", "rev-vdW-DF2": -1.84, "r²SCAN+rVV10": -2.31, "optB88-vdW": -1.78, "RPBE": 1.57}, {"member": "NH*, 14 in the cell, or 7.9 a nm²", "rev-vdW-DF2": -0.2, "r²SCAN+rVV10": -0.73, "optB88-vdW": -0.25, "RPBE": 2.81}, {"member": "O*, 14 in the cell, or 7.9 a nm²", "note": "Its own record lists doubts. ", "rev-vdW-DF2": -0.95, "r²SCAN+rVV10": -1.57, "optB88-vdW": -1.11, "RPBE": 1.72}, {"member": "H*, 20 in the cell, or 11.2 a nm²", "rev-vdW-DF2": -2.32, "r²SCAN+rVV10": -2.93, "optB88-vdW": -2.12, "RPBE": 0.56}], "agreement": {"margin": 0.05, "all methods but RPBE": {"on_each_member's_sign": {"agree": 6, "disagree": 0}, "on_each_pair's_order": {"agree": 14, "disagree": 0, "too_close_to_tell": 1}}, "all methods": {"on_each_member's_sign": {"agree": 1, "disagree": 5}, "on_each_pair's_order": {"agree": 14, "disagree": 0, "too_close_to_tell": 1}}, "r²SCAN+rVV10 against rev-vdW-DF2": {"on_each_member's_sign": {"agree": 6, "disagree": 0}, "on_each_pair's_order": {"agree": 14, "disagree": 0, "too_close_to_tell": 1}, "mean_difference": -0.562, "mean_absolute_difference_as_percent_of_the_mean_size": 30.9, "mean_absolute_difference_in_changes_between_members_as_percent_of_their_mean_size": 5.1}, "optB88-vdW against rev-vdW-DF2": {"on_each_member's_sign": {"agree": 6, "disagree": 0}, "on_each_pair's_order": {"agree": 14, "disagree": 0, "too_close_to_tell": 1}, "mean_difference": 0.0617, "mean_absolute_difference_as_percent_of_the_mean_size": 7.2, "mean_absolute_difference_in_changes_between_members_as_percent_of_their_mean_size": 12.6}, "RPBE against rev-vdW-DF2": {"on_each_member's_sign": {"agree": 1, "disagree": 5}, "on_each_pair's_order": {"agree": 14, "disagree": 0, "too_close_to_tell": 1}, "mean_difference": 3.0, "mean_absolute_difference_as_percent_of_the_mean_size": 164.8, "mean_absolute_difference_in_changes_between_members_as_percent_of_their_mean_size": 29.2}}}]}